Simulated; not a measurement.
{"formula": "K2SrTh2Mo6O24", "space_group": "P-1", "property": "effective masses", "method": {"name": "r²SCAN without spin–orbit coupling or phonons, as the bare bands' conductivity masses, averaged over each edge's carriers at 300 K", "program": "The DFT code and BoltzTraP2 26.3.1"}, "notes": ["A carrier's mass is the harmonic mean over directions.", "The distance to the next band is the least at one k-point, among the states within 0.1 eV of the edge.", "A density-of-states mass gives the effective density of states at 300 K, and can lie under the conductivity mass where a band isn't parabolic.", "Values are capped at 50 mₑ. A heavier mass is only rough, and the interpolation's noise can make it far too light.", "In reality an actinide's 5f bands are much changed by spin–orbit coupling and by correlation, which are left out, so the figures for any edge that is made of them are only a rough guide.", "Coordinates of k are in the reciprocal axes of the conventional cell.", "The remaining notes are on the crystal's structure and ground state.", "The gap in r²SCAN is typically 20 to 30% too narrow, by our tests."], "caution": "Some of these results are doubtful; see the notes after them.", "values": {"electron_mass_mₑ": 20, "electron_masses_by_direction_mₑ": {"at 7° from a": 8.9, "at 14° from b": 28, "normal to the ab plane": "over 50"}, "electron_density_of_states_mass_mₑ": 8.5, "effective_density_of_conduction_states_at_300_K_per_cm3": 6.2e+20, "conduction_bottom_at": "zone-boundary point k = (0, 0.5, −0.5)", "distance_to_the_next_conduction_band_eV": 0.0, "hole_mass_mₑ": "over 50", "hole_masses_by_direction_mₑ": {"at 5° from b": 25, "at 12° from a": "over 50", "normal to the ab plane": "over 50"}, "hole_density_of_states_mass_mₑ": 11, "effective_density_of_valence_states_at_300_K_per_cm3": 9.2e+20, "valence_top_at": "zone-boundary point k = (0.5, −0.5, 0)", "distance_to_the_next_valence_band_eV": 0.08}, "structure": {"cell": {"a": 7.996, "b": 8.303, "c": 16.005, "alpha": 101.59, "beta": 103.01, "gamma": 96.64}, "sites": [["K", "2i", 0.1439, -0.007, 0.1596], ["K", "2i", 0.2, 0.2216, 0.4398], ["Sr", "2i", 0.3372, 0.8695, 0.8404], ["Th", "2i", 0.0539, 0.4993, 0.1601], ["Th", "2i", 0.3112, 0.8084, 0.5023], ["Mo", "2i", 0.0879, 0.5512, 0.6482], ["Mo", "2i", 0.1433, 0.1743, 0.6678], ["Mo", "2i", 0.2264, 0.2517, 0.9972], ["Mo", "2i", 0.3903, 0.6666, 0.0202], ["Mo", "2i", 0.4595, 0.8685, 0.3154], ["Mo", "2i", 0.4804, 0.5081, 0.6619], ["O", "2i", 0.0401, 0.6737, 0.7456], ["O", "2i", 0.0521, 0.3238, 0.9221], ["O", "2i", 0.0544, 0.8843, 0.4182], ["O", "2i", 0.087, 0.3666, 0.73], ["O", "2i", 0.126, 0.043, 0.7372], ["O", "2i", 0.1253, 0.5495, 0.414], ["O", "2i", 0.1248, 0.2471, 0.0862], ["O", "2i", 0.133, 0.7085, 0.5917], ["O", "2i", 0.1895, 0.0458, 0.9379], ["O", "2i", 0.2111, 0.3866, 0.5985], ["O", "2i", 0.2136, 0.6574, 0.9222], ["O", "2i", 0.2486, 0.7633, 0.2547], ["O", "2i", 0.2716, 0.5417, 0.0759], ["O", "2i", 0.276, 0.052, 0.5964], ["O", "2i", 0.317, 0.4368, 0.2618], ["O", "2i", 0.3497, 0.6153, 0.728], ["O", "2i", 0.3845, 0.3875, 0.9398], ["O", "2i", 0.4116, 0.868, 0.0818], ["O", "2i", 0.4083, 0.2877, 0.7271], ["O", "2i", 0.4119, 0.9983, 0.417], ["O", "2i", 0.4699, 0.6921, 0.4062], ["O", "2i", 0.4576, 0.2589, 0.0613], ["O", "2i", 0.4837, 0.6369, 0.5858], ["O", "2i", 0.4957, 0.0297, 0.2643]], "relaxed_in": "r²SCAN", "starting_structure": "a measured one from the Crystallography Open Database"}, "ground_state": {"method": "r²SCAN", "program": "dft", "energy_above_hull_meV_per_atom": 27, "magnetic_order": "none"}, "notes_on_the_results": {"notes": ["Electrons, whose edge lies at the zone-boundary point k = (0, 0.5, −0.5): 8.86 mₑ at 7° from a, 27.6 at 14° from b and 230 normal to the ab plane, with a harmonic mean of 19.6. Their density-of-states mass, with all bands and valleys, is 8.46 mₑ. At the edge's own wavevector, the next band lies 0.20 eV higher. Among the states within 0.1 eV of the edge, that vertical distance falls to zero.", "Holes, whose edge lies at the zone-boundary point k = (0.5, −0.5, 0): 24.6 mₑ at 5° from b, 78 at 12° from a and 630 normal to the ab plane, with a harmonic mean of 55. Their density-of-states mass, with all bands and valleys, is 11.1 mₑ. At the edge's own wavevector, the next band lies 0.20 eV lower. Among the states within 0.1 eV of the edge, that vertical distance falls to about 0.08 eV."], "on_the_method": {"known_error": "We have no test on bands as narrow as its electrons' and holes', whose masses depend strongly on the functional, and whose real carriers often hop as small polarons."}}, "run_times": {"this_property": ["r²SCAN single point with band energies, 4 runs (70 atoms, 12 k-points): from 22 s (bands at 32 k-points) to 8.9 min (bands at 320 k-points) on 16 vCPUs, summing to 13 min.", "BoltzTraP2, band interpolation and Boltzmann transport (70 atoms, 19 bands, 59 irreducible k-points): 4 s on 4 vCPUs (Intel Xeon).", "Together these used 3.5 vCPU-hours."]}}